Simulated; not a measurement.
{"formula": "CuTiF6", "space_group": "I4/mmm", "property": "relaxed structure and formation energy", "method": {"name": "r²SCAN", "program": "dft", "known_error": "On oxides and halides in our tests, it missed measured formation enthalpies by 0.07 eV per atom and volumes by 1% on average. Its competing phases and elements may have used any of our builds. Put on one zero, their energies agreed within 0.13 meV per atom in nine of ten, but about one magnetic run in fifty ended in another state."}, "notes": ["A learned potential took the relaxation's first steps, and DFT finished it. No distortion of lower symmetry was looked for, except any that an order of spins or orbitals brings, so the crystal may be unstable against one.", "The hull is built from a list of measured and predicted phases of these elements, in the same method. Most of those were relaxed by a learned potential and then loosely by DFT, which in a few left the potential's cell as it was.", "In our tests the cohesive energies of 22 transition metals missed by 0.4 eV per atom on average, and a compound carries its elements' errors in proportion.", "A label such as F1 counts that element's sites, in the structure's order.", "The formation energy is relative to fcc Cu, ω-Ti (lower in r²SCAN than its usual form) and F₂ molecules.", "r²SCAN can choose the wrong magnetic order, or give one to a crystal that really has none."], "caution": "Some of these results are doubtful; see the notes after them.", "structure": {"cell": {"a": 5.374, "c": 8.073}, "sites": [["Cu", "2a", 0, 0, 0], ["Ti", "2b", 0, 0, 0.5], ["F", "4e", 0, 0, 0.2725], ["F", "8h", 0.2518, 0.2518, 0]], "relaxed_in": "r²SCAN", "before_relaxation": {"source": "a calculated one from the Alexandria database", "space_group": "Fm-3m", "cell": {"a": 7.806}, "sites": [["Cu", "4a", 0, 0, 0], ["Ti", "4b", 0.5, 0.5, 0.5], ["F", "24e", 0.2582, 0, 0]]}}, "values": {"formation_energy_eV_per_atom": -2.961, "energy_above_hull_meV_per_atom": 13, "cohesive_energy_eV_per_atom": 4.69, "band_gap_eV": 0.75, "gap_is_direct": false, "least_direct_gap_eV": 0.84, "density_g_per_cm3": 3.21, "volume_Å3_per_atom": 14.57, "magnetic_order": "ferromagnetic", "kind_of_order_is_decided_in_this_method": false, "net_moment_μB_per_formula_unit": 1.0, "dimensions_of_bonding": 3, "is_polar": false, "nearest_neighbours_Å": {"Ti–F": 1.84, "Cu–F": 1.91}, "neighbours": {"Cu": "6 F (4 at 1.91 and 2 at 2.20 Å) [CuF₆ octahedron, uneven bonds]", "Ti": "6 F (2 at 1.84 and 4 at 1.89 Å) [TiF₆ octahedron]", "F1": "1 Ti at 1.84 Å and 1 Cu at 2.20 Å (Ti–F–Cu 180°)", "F2": "1 Ti at 1.89 Å and 1 Cu at 1.91 Å (Ti–F–Cu 180°)"}, "shortest_distances_of_other_pairs_Å": {"Cu–Ti": 3.8}, "lowest_mixture_of_other_formulas": [{"formula": "TiF4", "space_group": "Pnma", "share_of_atoms": 0.625, "formation_energy_eV_per_atom": -3.623, "structure_is_from": "the Materials Project"}, {"formula": "CuF2", "space_group": "P2_1/c", "share_of_atoms": 0.375, "formation_energy_eV_per_atom": -1.833, "structure_is_from": "the Materials Project"}], "energy_above_that_mixture_meV_per_atom": -10}, "notes_on_the_results": {"notes": ["The crystal's relaxation began in space group Fm-3m with 8 atoms in the primitive cell, and didn't keep that symmetry.", "Through its 6 F, Cu shares corners with 6 Ti. Through its 6 F, Ti shares corners with 6 Cu.", "The crystal lies 13 meV per atom above another structure of this formula, one from the Materials Project in space group P-1. That structure has a formation energy of −2.975 eV per atom and 12.6 Å³ per atom, and is listed with 8 atoms in its primitive cell. On its own mesh of k-points, that structure's gap is 0.8 eV in r²SCAN (a full calculation may find another magnetic order, and a gap that differs by about 1 eV).", "The magnetic order is undecided, since the lowest states are too close to rank with confidence.", "The band gap is indirect, from the zone-boundary point k = (0.5, 0, 0.5) to Γ. Both edges of the gap belong to the minority spin. The least direct gap within one spin lies at a point near k = (0, 0, 0.55). Here k is in the reciprocal axes of the conventional cell.", "Without a U, the gap in r²SCAN of a compound with moments on an open d shell can be several times too narrow."]}, "run_times": {"relaxation_and_ground_state": ["The learned potential PET-MAD, first guess at the structure, which DFT may not use (8 atoms): 12 s on 4 vCPUs (AMD EPYC).", "r²SCAN single point, 21 runs: from 5 s (8 atoms, 6×6×6 k-mesh, light settings) to 31 s (32 atoms, 54 k-points, spin-polarised, light settings) on 4 vCPUs (AMD EPYC), summing to 4.0 min.", "r²SCAN relaxation, 2 runs (8 atoms, spin-polarised): 11 s (7×7×7 k-mesh, 4 steps) and 21 s (192 k-points, 8 steps) on 4 vCPUs (AMD EPYC).", "r²SCAN relaxation (16 atoms, 96 k-points, spin-polarised, 7 steps): 11 s on 16 vCPUs (AMD EPYC).", "r²SCAN single point with band energies (8 atoms, 7×7×7 k-mesh, bands at 107 k-points, spin-polarised): 9 s on 16 vCPUs (AMD EPYC).", "r²SCAN single point with band energies (8 atoms, 7×7×7 k-mesh, bands at 14 k-points, spin-polarised): 22 s on 4 vCPUs (AMD EPYC).", "Together these used 26 vCPU-minutes."]}}